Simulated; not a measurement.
{"formula": "Ni2CoTi3(PO4)6", "space_group": "P1", "property": "effective masses", "method": {"name": "r²SCAN+U without spin–orbit coupling or phonons, as the bare bands' conductivity masses, averaged over each edge's carriers at 300 K", "program": "The DFT code and BoltzTraP2 26.3.1"}, "notes": ["A carrier's mass is the harmonic mean over directions.", "The distance to the next band is the least at one k-point, among the states within 0.1 eV of the edge.", "A density-of-states mass is that of one band with both spins which would hold as many carriers.", "The moments are held in their order, which a real crystal may have lost at 300 K. Another order, even of nearly the same energy, can halve or double a heavy mass.", "Values are capped at 50 mₑ. A heavier mass is only rough, and the interpolation's noise can make it far too light.", "These masses can depend strongly on the U, and with the same U two codes differed by a quarter in one of our tests. Real carriers in such a crystal may hop as small polarons, which are left out.", "Coordinates of k are in the reciprocal axes of the conventional cell.", "The remaining notes are on the crystal's structure and ground state.", "In our tests on oxides, the gap in r²SCAN with a U missed measured ones by 0.5 eV on average, and was about as often too wide as too narrow.", "r²SCAN+U can choose the wrong magnetic order, or give one to a crystal that really has none.", "With a U, an order of the d orbitals can distort a crystal far more than it really does."], "caution": "Some of these results are doubtful; see the notes after them.", "values": {"electron_mass_mₑ": 26, "electron_masses_by_direction_mₑ": {"at 2° from [111]": 14, "at 18° from [1−10]": 41, "at 12° from [10−1]": 45}, "electron_density_of_states_mass_mₑ": 11, "effective_density_of_conduction_states_at_300_K_per_cm3": 9.2e+20, "conduction_bottom_at": "Γ", "distance_to_the_next_conduction_band_of_its_spin_eV": 0.11, "distance_to_the_conduction_bottom_of_the_other_spin_eV": 0.0, "hole_mass_mₑ": "over 50", "hole_masses_by_direction_mₑ": {"at 2° from c": "over 50", "at 4° from [11−1]": "over 50", "at 4° from [1−10]": "over 50"}, "hole_density_of_states_mass_mₑ": 13, "effective_density_of_valence_states_at_300_K_per_cm3": 1.2e+21, "valence_top_at": "zone-boundary point k = (0, 0.5, 0.5)", "distance_to_the_next_valence_band_of_its_spin_eV": 0.21, "distance_to_the_valence_top_of_the_other_spin_eV": 0.82}, "structure": {"cell": {"a": 8.396, "b": 8.404, "c": 8.407, "alpha": 61.21, "beta": 61.19, "gamma": 61.26}, "sites": [["Ni", "1a", 0, 0, 0], ["Ni", "1a", 0.5001, 0.4987, 0.4994], ["Co", "1a", 0.1414, 0.1375, 0.1374], ["Ti", "1a", 0.3531, 0.3523, 0.3525], ["Ti", "1a", 0.6435, 0.6422, 0.6434], ["Ti", "1a", 0.856, 0.8556, 0.855], ["P", "1a", 0.0459, 0.7449, 0.4539], ["P", "1a", 0.2445, 0.543, 0.9508], ["P", "1a", 0.4544, 0.0442, 0.7449], ["P", "1a", 0.5432, 0.9492, 0.2452], ["P", "1a", 0.7465, 0.4535, 0.0446], ["P", "1a", 0.9503, 0.2447, 0.5424], ["O", "1a", 0, 0.8132, 0.6162], ["O", "1a", 0.045, 0.8991, 0.261], ["O", "1a", 0.0863, 0.7431, 0.9424], ["O", "1a", 0.1155, 0.3126, 0.494], ["O", "1a", 0.1806, 0.3915, 0.9809], ["O", "1a", 0.2445, 0.5858, 0.4412], ["O", "1a", 0.2614, 0.0429, 0.8992], ["O", "1a", 0.3126, 0.4944, 0.1157], ["O", "1a", 0.3918, 0.977, 0.1822], ["O", "1a", 0.4066, 0.5701, 0.7524], ["O", "1a", 0.4417, 0.243, 0.586], ["O", "1a", 0.4934, 0.1151, 0.3124], ["O", "1a", 0.5188, 0.8895, 0.6592], ["O", "1a", 0.5713, 0.7511, 0.4069], ["O", "1a", 0.5877, 0.4399, 0.2435], ["O", "1a", 0.6168, 0.9987, 0.8129], ["O", "1a", 0.6601, 0.5177, 0.8902], ["O", "1a", 0.7429, 0.9424, 0.086], ["O", "1a", 0.7516, 0.4062, 0.5712], ["O", "1a", 0.8136, 0.6168, 0.9985], ["O", "1a", 0.8907, 0.6592, 0.5186], ["O", "1a", 0.9016, 0.2614, 0.0422], ["O", "1a", 0.9425, 0.086, 0.7424], ["O", "1a", 0.9798, 0.1825, 0.3903]], "relaxed_in": "r²SCAN+U (U = 2.4 eV on Ni, 2.3 eV on Co and 1.4 eV on Ti)", "starting_structure": "a calculated one from the Materials Project"}, "ground_state": {"method": "r²SCAN+U", "program": "dft", "energy_above_hull_meV_per_atom": 28, "magnetic_order": "ferrimagnetic", "kind_of_order_is_decided_in_this_method": false}, "notes_on_the_results": {"notes": ["Holes, whose edge lies at the zone-boundary point k = (0, 0.5, 0.5): 57 mₑ at 2° from c, 200 at 4° from [11−1] and 280 at 4° from [1−10], with a harmonic mean of 120. Their density-of-states mass, that of one band with both spins which would hold as many carriers as all their valleys do, is 13.3 mₑ. At the edge's own wavevector, the next band of its spin lies 0.24 eV lower. Among the states within 0.1 eV of the edge, that vertical distance falls to about 0.21 eV. The other spin's edge lies about 0.82 eV lower.", "The remaining notes are on the crystal's structure and ground state.", "The crystal's structure is within 0.1 Å of space group R3.", "The crystal's relaxation began in space group R3 with 36 atoms in the primitive cell, and didn't keep that symmetry.", "The magnetic order is undecided, since the lowest states are too close to rank with confidence."], "on_the_method": {"known_error": "We have no test on magnets or on bands as narrow as its electrons' and holes', whose masses depend strongly on the functional and the U, and whose real carriers often hop as small polarons."}}, "run_times": {"this_property": ["r²SCAN+U single point with band energies, 5 runs (36 atoms, 120 k-points, spin-polarised): from 99 s (bands at 1 k-point) to 6.1 min (bands at 320 k-points) on 16 vCPUs (AMD EPYC), summing to 19 min.", "BoltzTraP2, band interpolation and Boltzmann transport (36 atoms, 16 bands, 153 irreducible k-points): 5 s on 4 vCPUs (AMD EPYC).", "Together these used 5.1 vCPU-hours."]}}